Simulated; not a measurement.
{"formula": "YCu6Al5", "space_group": "Fddd", "property": "relaxed structure and formation energy", "method": {"name": "r²SCAN", "program": "dft", "known_error": "On alloys and other crystals with few anions or none in our tests, it missed measured formation enthalpies by 0.05 eV per atom and volumes by 1.5% on average. Its competing phases and elements may have used any of our builds. Put on one zero, their energies agreed within 0.13 meV per atom in nine of ten, but about one magnetic run in fifty ended in another state."}, "notes": ["A learned potential took the relaxation's first steps, and DFT finished it. No distortion of lower symmetry was looked for, except any that an order of spins or orbitals brings, so the crystal may be unstable against one.", "The hull is built from a list of measured and predicted phases of these elements, in the same method. Most of those were relaxed by a learned potential and then loosely by DFT, which in a few left the potential's cell as it was.", "In our tests the cohesive energies of 22 transition metals missed by 0.4 eV per atom on average, and a compound carries its elements' errors in proportion.", "The states at the Fermi level are averaged over about 0.1 eV.", "A label such as Cu1 counts that element's sites, in the structure's order.", "The formation energy is relative to hcp Y (ferromagnetic in r²SCAN, unlike the real metal; the moments lower that metal by about 40 meV per Y atom), fcc Cu and fcc Al.", "Our list of phases has no other structure of this formula, so none was compared."], "structure": {"origin_choice": 2, "cell": {"a": 6.509, "b": 14.135, "c": 14.868}, "sites": [["Y", "8a", 0.125, 0.125, 0.125], ["Cu", "16d", 0.5, 0.5, 0.5], ["Cu", "32h", 0.0651, 0.0379, 0.3381], ["Al", "8b", 0.125, 0.125, 0.625], ["Al", "32h", 0.0765, 0.3303, 0.0382]], "relaxed_in": "r²SCAN", "before_relaxation": {"source": "a guess, made by putting other elements into another crystal's structure, and relaxing or resizing it with learned potentials", "space_group": "Fddd", "origin_choice": 2, "cell": {"a": 6.523, "b": 14.056, "c": 14.9}, "sites": [["Y", "8a", 0.125, 0.125, 0.125], ["Cu", "16d", 0.5, 0.5, 0.5], ["Cu", "32h", 0.0648, 0.0374, 0.3383], ["Al", "8b", 0.125, 0.125, 0.625], ["Al", "32h", 0.0769, 0.3301, 0.0386]]}}, "values": {"formation_energy_eV_per_atom": -0.412, "energy_above_hull_meV_per_atom": 0, "cohesive_energy_eV_per_atom": 4.2, "band_gap_eV": 0.0, "states_at_fermi_level_per_eV_per_atom": 0.18, "unenhanced_sommerfeld_coefficient_mJ_per_K2_per_mol_of_atoms": 0.43, "density_g_per_cm3": 5.88, "volume_Å3_per_atom": 14.25, "magnetic_order": "none", "dimensions_of_bonding": 3, "is_polar": false, "nearest_neighbours_Å": {"Cu–Al": 2.48, "Cu–Cu": 2.49, "Y–Cu": 3.11}, "neighbours": {"Y": "12 Cu (4 at 3.11, 4 at 3.42 and 4 at 3.54 Å) and 10 Al (4 at 3.17, 4 at 3.19 and 2 at 3.25 Å)", "Cu1": "6 Al (2 at 2.48, 2 at 2.51 and 2 at 2.69 Å), 4 Cu (2 at 2.49 and 2 at 2.50 Å) and 2 Y at 3.54 Å", "Cu2": "4 Cu at 2.49 to 2.71 Å, 6 Al at 2.52 to 2.77 Å and 2 Y at 3.11 and 3.42 Å", "Al1": "8 Cu (4 at 2.67 and 4 at 2.69 Å), 4 Al at 2.83 Å and 2 Y at 3.25 Å", "Al2": "7 Cu at 2.48 to 2.77 Å, 3 Al (1 at 2.66, 1 at 2.83 and 1 at 2.91 Å) and 2 Y at 3.17 and 3.19 Å"}, "lowest_mixture_of_other_formulas": [{"formula": "YCu6Al6", "space_group": "Immm", "share_of_atoms": 0.526, "formation_energy_eV_per_atom": -0.387, "structure_is_from": "the Materials Project"}, {"formula": "Y2Cu5Al5", "space_group": "Pmmm", "share_of_atoms": 0.257, "formation_energy_eV_per_atom": -0.481, "structure_is_from": "Alexandria"}, {"formula": "Cu9Al4", "space_group": "P-43m", "share_of_atoms": 0.217, "formation_energy_eV_per_atom": -0.23, "structure_is_from": "the Materials Project"}], "energy_above_that_mixture_meV_per_atom": -34}, "notes_on_the_results": {"notes": ["The relaxed crystal is itself among the listed phases, one built by analogy with a form of UCu₆Al₅.", "No lower state came from starting with parallel spins."]}, "run_times": {"relaxation_and_ground_state": ["The learned potential PET-MAD, first guess at the structure, which DFT may not use (24 atoms): 12 s on 4 vCPUs (AMD EPYC).", "r²SCAN single point, 2 runs (24 atoms): 29 s (96 k-points, light settings) and 48 s (32 k-points, spin-polarised) on 4 vCPUs (Intel Xeon).", "r²SCAN single point, 3 runs (24 atoms): from 9 s to 16 s (both of those: 96 k-points, spin-polarised, light settings) on 16 vCPUs, summing to 41 s.", "r²SCAN relaxation, 2 runs (24 atoms): 12 s (108 k-points, 5 steps) and 23 s (256 k-points, 3 steps) on 16 vCPUs (AMD EPYC).", "r²SCAN single point with band energies (24 atoms, 160 k-points, bands at 124 k-points): 25 s on 16 vCPUs (AMD EPYC).", "Together these used 33 vCPU-minutes."]}}